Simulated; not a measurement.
{"formula": "PuVO3", "space_group": "P-1", "property": "magnetic ground state among collinear orders", "method": {"name": "r²SCAN+U (U = 1 eV on V)", "program": "dft", "known_error": "On oxides and halides with a U in our tests, it told rightly whether a magnet has a net moment or is an antiferromagnet in 158 of 184, missed measured ordered moments by 0.3 μB on average, and gave an order to 10 of 11 that really have none."}, "notes": ["The moments are spins alone, and a site's is that within a sphere whose radius is about 0.4 of its atom's shortest bond.", "A label such as Pu2 counts that element's sites, in the structure's order.", "The values with spin–orbit coupling rest on a further run, with no atom moved and the spins started along c. All the others leave it out. A small change in an actinide's spin doesn't show that the coupling matters little.", "A partly filled 5f shell has several states in r²SCAN, and a calculation can end in one that is up to 0.1 eV per atom above the lowest, with another gap and another ranking of the magnetic orders.", "The moments on plutonium are the spins alone, without the orbital moment, which opposes the spin and is usually as large or larger. The real moments on plutonium, and their order, may be quite different, or they may vanish. With five 5f electrons plutonium's real moment is about 1 μB at most, and with six it is zero, so a larger spin here doesn't mean a larger real moment.", "r²SCAN puts the filled 5f levels of plutonium too high and the empty ones too low, so the real gap may be much wider than r²SCAN's, as it was by 1.5 to 2 eV in our tests of three dioxides.", "The ground state's band edges weren't searched for again with spin–orbit coupling, so its gap with that may be too wide. The ground state's two gaps alone don't show whether spin–orbit coupling has inverted the bands.", "With spin–orbit coupling a gap in r²SCAN+U is usually too narrow, unless the bands are inverted, so it needn't be nearer the real one than the gap without.", "With a U, an order of the d orbitals can distort a crystal far more than it really does."], "caution": "Some of these results are doubtful; see the notes after them.", "values": {"magnetic_order": "antiferromagnetic", "kind_of_order_is_decided_in_this_method": true, "net_moment_μB_per_formula_unit": 0.0, "site_moments_μB": {"Pu2": [4.36, -4.36], "Pu1": [4.36, -4.36], "V2": [1.49, -1.49], "V4": [1.48, -1.48], "V3": [1.46, -1.46], "V1": [1.47, -1.47]}, "with_spin_orbit": {"sizes_of_spin_moments_μB": {"Pu": 4.19, "V": 1.49}}, "without_it_on_the_same_k_points": {"sizes_of_spin_moments_μB": {"Pu": 4.36, "V": 1.48}}, "list_of_orders": [{"order": "the ground state's order (spins opposed in all of the Pu–V pairs at 3.22 Å, half at 3.36 Å, none of the V–V pairs at 3.84 Å, half at 3.92 Å and half of the Pu–Pu pairs at 5.28 Å)", "energy_meV_per_magnetic_atom": -7.1}, {"order": "spins opposed in 1/4 of the Pu–V pairs at 3.22 Å, 3/4 at 3.36 Å, half of the V–V pairs at 3.84 Å, half at 3.92 Å and all of the Pu–Pu pairs at 5.28 Å", "energy_meV_per_magnetic_atom": -2.9}, {"order": "spins opposed in none of the Pu–V pairs at 3.22 Å, all at 3.36 Å, none of the V–V pairs at 3.84 Å, all at 3.92 Å and all of the Pu–Pu pairs at 5.28 Å", "energy_meV_per_magnetic_atom": -2.7}, {"order": "parallel spins", "energy_meV_per_magnetic_atom": 0}, {"order": "spins opposed in half of the Pu–V pairs at 3.22 Å, half at 3.36 Å, all of the V–V pairs at 3.84 Å, all at 3.92 Å and all of the Pu–Pu pairs at 5.28 Å", "energy_meV_per_magnetic_atom": 0.3}, {"order": "Pu opposed to V (spins opposed in all of the Pu–V pairs at 3.22 Å, all at 3.36 Å, none of the V–V pairs at 3.84 Å, none at 3.92 Å and none of the Pu–Pu pairs at 5.28 Å)", "energy_meV_per_magnetic_atom": 0.8}]}, "structure": {"cell": {"a": 5.506, "b": 5.597, "c": 7.642, "alpha": 90.22, "beta": 90.23, "gamma": 90.1}, "sites": [["Pu", "2i", 0.0031, 0.5432, 0.25], ["Pu", "2i", 0.4935, 0.0447, 0.25], ["V", "1a", 0, 0, 0], ["V", "1b", 0, 0, 0.5], ["V", "1e", 0.5, 0.5, 0], ["V", "1h", 0.5, 0.5, 0.5], ["O", "2i", 0.0809, 0.0182, 0.7507], ["O", "2i", 0.1894, 0.3009, 0.0405], ["O", "2i", 0.1975, 0.3108, 0.4603], ["O", "2i", 0.3013, 0.8091, 0.4604], ["O", "2i", 0.3101, 0.7994, 0.0386], ["O", "2i", 0.4217, 0.5193, 0.7502]], "relaxed_in": "r²SCAN+U (U = 1 eV on V)", "starting_structure": "a calculated one from the Materials Project"}, "ground_state": {"method": "r²SCAN+U", "program": "dft", "energy_above_hull_meV_per_atom": 0}, "notes_on_the_results": {"notes": ["By their coarse meshes of k-points, the list's energies can be several meV off.", "The crystal's structure is within 0.1 Å of space group Pnma.", "The crystal's relaxation began in space group Pnma with 20 atoms in the primitive cell, and didn't keep that symmetry.", "Spins are opposed in all of the Pu2–V4 pairs at 3.18 Å and in all of the Pu1–V2 pairs at 3.19 Å. The pairs that O bridges at over 140° are V–O–V at 3.82 Å (153 to 154°) and 3.93 Å (149 to 150°), 1/3 opposed; and Pu–O–Pu at 5.24 Å (158°) and 5.27 Å (158°), half opposed.", "This is the lowest state found from 50 collinear starts. The list's distances and energies, per Pu or V atom, are from rougher runs with fewer k-points, on the structure relaxed from parallel spins. With the two compared states relaxed and with the full k-points, this state lies 12.5 meV per Pu or V atom below parallel spins. The list leaves out further states, from −2.0 up.", "The electrons with a U may settle in several states, and this is the lowest that a search found in this cell. The orbitals with a U have less symmetry than the starting structure, and the atoms were free to follow. A run that starts from free atoms' orbitals, with high parallel spins, ends instead in a metal. That lies 4 meV per atom above the lowest state that a search of the orbitals finds, with both on a starting guess that a learned potential had relaxed and DFT hadn't."]}}